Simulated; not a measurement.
{"formula": "LaCo2GaC", "space_group": "Cmcm", "property": "band gap", "method": {"name": "HSE06, without phonons or spin–orbit coupling", "program": "dft", "known_error": "In our tests HSE06 closed several narrow gaps, of up to 0.3 eV, and an optical one of 0.75 eV. A zero can also be false where the real crystal has a lower symmetry."}, "notes": ["The remaining notes are on the crystal's structure and ground state.", "r²SCAN puts the magnetic metals Cr, Fe and Co too low in energy beside many of their compounds, so one that has been made can seem unstable, most of all where that element is among its competing phases.", "r²SCAN can give a metal moments that are too large, or that the real one lacks, and can choose the wrong order."], "structure": {"cell": {"a": 4.116, "b": 10.789, "c": 6.831}, "sites": [["La", "4c", 0, 0.4408, 0.25], ["Co", "8f", 0, 0.1576, 0.0692], ["Ga", "4c", 0, 0.7257, 0.25], ["C", "4a", 0, 0, 0]], "relaxed_in": "r²SCAN", "starting_structure": "a calculated one from the Alexandria database"}, "values": {"band_gap_eV": 0.0}, "ground_state": {"method": "r²SCAN", "program": "dft", "energy_above_hull_meV_per_atom": 136, "band_gap_eV": 0.0, "magnetic_order": "antiferromagnetic"}, "run_times": {"this_property": ["HSE06 single point with band energies (20 atoms, 72 k-points, bands at 13 k-points, spin-polarised): 98 s on 32 vCPUs (AMD EPYC).", "HSE06 single point (20 atoms, 72 k-points, spin-polarised): 1.9 min on 16 vCPUs (AMD EPYC).", "Together these used 83 vCPU-minutes."]}}